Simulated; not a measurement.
{"reaction": "GeCl3(OiPr) → GeCl3(OH) + propene", "what": "Loss of an alkene from OiPr in trichloro(isopropoxy)germane, in the gas", "ligands": {"OiPr": "isopropoxo", "OH": "hydroxo"}, "about": "Each species is calculated as one uncharged molecule in vacuum, in its lowest form found, whatever its form in a real solid, liquid or vapour. Molecules are chosen to fill series, and some have never been made.", "series": ["Loss of an alkene from OiPr in MCl3(OiPr), in the gas", "Loss of an alkene from X in GeCl3X, in the gas", "Loss of an alkene from OiPr in Ge(OiPr)Z3, in the gas"], "method": {"program": "The DFT code, in Gaussian basis sets, with all electrons and scalar relativity (X2C).", "structures": "Shapes, conformers and spins were searched with the learned potential OrbMol-v2. The lowest few of each spin were then relaxed in PBE0-D3(BJ), which also gave the harmonic vibrations. That used x2c-TZVPPall on C and H, and the energies' basis on other atoms.", "energies": "Single points on those structures, each with a search for lower electronic states, in x2c-TZVPPall (quadruple zeta from K on) with added diffuse functions, and with no counterpoise correction. Open shells are unrestricted, and so is a singlet where that lowers it. Each species has the spin that is lowest in ωB97M-V, which is the main method. ωB97M(2) is a double hybrid.", "CCSD(T)": "On restricted Hartree–Fock orbitals, in x2c-TZVPPall, plus MP2's change on going to x2c-QZVPPall with added diffuse functions. Hf to Hg instead have cc-pwCVTZ-PP and cc-pwCVQZ-PP, with core potentials. The valence is correlated, with any shells just under it, and the rest is frozen. It isn't extrapolated to a complete basis.", "thermal_terms": "An ideal gas at 1 bar, of rigid rotors with PBE0-D3(BJ)'s unscaled harmonic vibrations. The entropy of modes under about 100 cm⁻¹ is damped by Grimme's formula. Only one conformer counts, so entropies and free energies of floppy molecules are rough. All the methods share these terms, and the spin–orbit shift.", "charges_and_bond_orders": "Intrinsic charges and spin populations come from the DFT code's own form of intrinsic atomic orbitals, and bond orders are Wiberg–Mayer indices in similar orbitals.", "spin_orbit_coupling": "Only degenerate radicals' first-order lowering is counted, from their PBE0 orbitals, or for a free atom from the DFT code's built-in PBE atom."}, "check_against_measurements": "This kind of step is unchecked, as the check had no such case. On 16 measured enthalpies of reductive elimination (of H2, CH4, SiH4 or a halogen, mostly from groups 13 and 14), ωB97M-V is off by a mean of 11 kJ/mol (3.7%), and passes the marks that were set beforehand.", "check_of_the_search": "Of 139 random reactions that were searched again, with 2.5 times the effort and other random starts, 0 of 263 species and 2 of 32 saddles came out over 4 kJ/mol lower. The largest fall in a barrier was 41 kJ/mol (13%). The reaction enthalpies moved by a mean of 0.1 kJ/mol (0.04%). That leaves out 1 whose repeat hadn't ended.", "products_less_reactants": {"enthalpy_at_298_K_kJ_per_mol": {"ωB97M-V": 67.6, "PBE0-D3(BJ)": 75.1, "r²SCAN-D4": 71.0, "ωB97M(2)": 71.0, "CCSD(T)": 66.3}, "agreement": "The 5 values agree on its sign. They span 9 kJ/mol, or 13% of ωB97M-V's.", "its_parts_kJ_per_mol": {"ωB97M-V electronic energy": 78.6, "spin–orbit shift": 0.0, "PBE0-D3(BJ) zero-point energy": -13.5, "heating to 298 K": 2.5}, "PBE0-D3(BJ)_entropy_at_298_K_J_per_mol_K": 186, "ωB97M-V_Gibbs_energy_at_1_bar_kJ_per_mol": {"298 K": 12, "500 K": -28, "700 K": -68}, "D3(BJ)_dispersion's_part_of_PBE0's_value_kJ_per_mol": 13.2}, "barrier": {"path": "One step, in the reactant's spin, in which a hydrogen moves from the alkyl group's second carbon to the ligand's donor atom, whose bond to that group breaks. No other mechanism was searched, and one may be faster.", "search": "It's the lowest found in 16 tries with the learned potential OrbMol-v2, refined in PBE0-D3(BJ). Only the potential's own saddle, which lies close by, was followed downhill to both sides.", "check_against_measurements": "This kind of step is unchecked, as the check had no such case. A check on 9 measured activation energies (of β-hydride elimination from alkyls of B, Al and Ga, and of the decay of SiH4, Si2H6 and GeH4) missed its marks, as only 5 gave a saddle in PBE0. With ωB97M-V added for such saddles, 9 of the same cases give one, and ωB97M-V is off by a mean of 10 kJ/mol (6.3%), and most on Si2H6, whose saddle lies under its products. Its changes between like molecules are 83% off, and too few are clear for a verdict.", "from_the_separate_reactants_to_the_saddle_without_tunnelling": {"enthalpy_at_298_K_kJ_per_mol": {"ωB97M-V": 223.3, "PBE0-D3(BJ)": 217.2, "r²SCAN-D4": 201.6, "ωB97M(2)": 225.2, "CCSD(T)": 231.1}, "agreement": "The 5 values agree on its sign. They span 30 kJ/mol, or 13% of ωB97M-V's.", "its_parts_kJ_per_mol": {"ωB97M-V electronic energy": 242.2, "spin–orbit shift": 0.0, "PBE0-D3(BJ) zero-point energy": -19.7, "heating to 298 K": 0.7}, "PBE0-D3(BJ)_entropy_at_298_K_J_per_mol_K": 9, "ωB97M-V_Gibbs_energy_at_1_bar_kJ_per_mol": {"298 K": 221, "500 K": 219, "700 K": 217}, "D3(BJ)_dispersion's_part_of_PBE0's_value_kJ_per_mol": -0.7}, "saddle_in_PBE0-D3(BJ)": {"imaginary_wavenumber_cm⁻¹": 1243, "breaking": [{"bond": "C–H", "length_Å": 1.242, "order": 0.52}, {"bond": "O–C", "length_Å": 2.183, "order": 0.25}], "forming": [{"bond": "O–H", "length_Å": 1.458, "order": 0.23}], "moving_hydrogen's_intrinsic_charge_e": 0.34, "centre's_intrinsic_charge_e": 1.18, "atoms_Å": "Ge 0.000 0.000 0.000; Cl -1.087 1.779 0.512; Cl 1.667 0.580 -1.196; Cl -1.311 -1.136 -1.274; C -0.236 -2.943 2.716; C -0.848 -1.712 2.979; C -2.200 -1.360 2.526; O 0.406 -0.872 1.401; H 0.290 -2.263 1.819; H 0.572 -3.264 3.363; H -0.835 -3.719 2.253; H -0.348 -1.015 3.642; H -2.878 -1.626 3.349; H -2.498 -1.934 1.649; H -2.309 -0.293 2.338"}}, "rates": {"method": "Transition-state theory for this one path, with no tunnelling or recrossing. It's capped where the step or its reverse would outrun the collisions of hard spheres 5 Å across. It's the forward rate alone, in the high-pressure limit, so a small molecule at a reactor's pressure can be far slower, and a surface far faster. The rates aren't checked against measurements, and an error of 10 kJ/mol changes one 8-fold at 300 °C. The methods share their entropies, whose error can be tenfold too, and isn't in the spread.", "200 °C": {"log10_of_the_rate_per_s": {"ωB97M-V": -11.2, "PBE0-D3(BJ)": -10.5, "r²SCAN-D4": -8.8, "ωB97M(2)": -11.4, "CCSD(T)": -12.1}, "spread_across_methods_in_powers_of_ten": 3.3, "in_ωB97M-V": {"set_by": "the saddle", "ΔH_kJ_per_mol": 224, "log10_of_the_prefactor_of_exp(−ΔH/RT)_per_s": 13.5}}, "300 °C": {"log10_of_the_rate_per_s": {"ωB97M-V": -6.8, "PBE0-D3(BJ)": -6.3, "r²SCAN-D4": -4.8, "ωB97M(2)": -7.0, "CCSD(T)": -7.5}, "spread_across_methods_in_powers_of_ten": 2.7, "in_ωB97M-V": {"set_by": "the saddle", "ΔH_kJ_per_mol": 224, "log10_of_the_prefactor_of_exp(−ΔH/RT)_per_s": 13.6}}, "400 °C": {"log10_of_the_rate_per_s": {"ωB97M-V": -3.7, "PBE0-D3(BJ)": -3.3, "r²SCAN-D4": -2.0, "ωB97M(2)": -3.9, "CCSD(T)": -4.3}, "spread_across_methods_in_powers_of_ten": 2.3, "in_ωB97M-V": {"set_by": "the saddle", "ΔH_kJ_per_mol": 224, "log10_of_the_prefactor_of_exp(−ΔH/RT)_per_s": 13.7}}}, "species": [{"species": "GeCl3(OiPr)", "name": "trichloro(isopropoxy)germane", "formula": "C3H7Cl3GeO", "spin": "singlet", "starts_relaxed": {"by the learned potential": 24, "by DFT, until clearly higher": 3}, "in_PBE0-D3(BJ)": {"bonds_to_the_centre": [{"ligand": "Cl", "count": 1, "distances_Å": {"Ge–Cl": 2.107}, "bond_order": 0.92, "relaxed_force_constant_N_per_m": 283, "ligand's_intrinsic_charge_e": -0.26}, {"ligand": "Cl", "count": 2, "distances_Å": {"Ge–Cl": 2.126}, "bond_order": 0.87, "relaxed_force_constant_N_per_m": 259, "ligand's_intrinsic_charge_e": -0.29}, {"ligand": "OiPr", "count": 1, "distances_Å": {"Ge–O": 1.731}, "bond_order": 0.82, "relaxed_force_constant_N_per_m": 446, "ligand's_intrinsic_charge_e": -0.36}], "angles_degrees": {"Cl–Ge–Cl": [107, 110, 111], "Cl–Ge–O": [107, 111]}, "centre's_charge_e": {"intrinsic": 1.2, "Bader": 2.13}, "dipole_moment_D": 2.04, "highest_filled_level_eV": -8.72, "orbital_gap_eV": 6.89, "zero_point_energy_kJ_per_mol": 269.9, "entropy_at_298_K_J_per_mol_K": 449, "strongest_harmonic_infrared_bands_[cm⁻¹,km/mol]": [[441, 101], [462, 83], [999, 189], [1134, 86], [3140, 62]], "atoms_Å": "Ge 0.000 0.000 0.000; Cl -0.891 0.954 -1.653; Cl -0.171 1.209 1.741; Cl 2.073 -0.307 -0.362; C 0.138 -3.652 0.690; C -0.409 -2.381 1.296; C -1.609 -2.610 2.185; O -0.818 -1.510 0.221; H 1.000 -3.439 0.057; H 0.448 -4.344 1.475; H -0.628 -4.136 0.082; H 0.381 -1.895 1.884; H -1.350 -3.277 3.009; H -2.417 -3.067 1.610; H -1.969 -1.668 2.599"}}, {"species": "GeCl3(OH)", "name": "trichloro(hydroxy)germane", "formula": "HCl3GeO", "spin": "singlet", "starts_relaxed": {"by the learned potential": 24, "by DFT, until clearly higher": 3}, "in_PBE0-D3(BJ)": {"bonds_to_the_centre": [{"ligand": "Cl", "count": 1, "distances_Å": {"Ge–Cl": 2.105}, "bond_order": 0.92, "relaxed_force_constant_N_per_m": 287, "ligand's_intrinsic_charge_e": -0.26}, {"ligand": "Cl", "count": 2, "distances_Å": {"Ge–Cl": 2.121}, "bond_order": 0.88, "relaxed_force_constant_N_per_m": 264, "ligand's_intrinsic_charge_e": -0.28}, {"ligand": "OH", "count": 1, "distances_Å": {"Ge–O": 1.742}, "bond_order": 0.82, "relaxed_force_constant_N_per_m": 434, "ligand's_intrinsic_charge_e": -0.38}], "angles_degrees": {"Cl–Ge–Cl": [108, 110], "Cl–Ge–O": [106, 111]}, "centre's_charge_e": {"intrinsic": 1.21, "Bader": 2.13}, "dipole_moment_D": 1.37, "highest_filled_level_eV": -9.52, "orbital_gap_eV": 7.53, "zero_point_energy_kJ_per_mol": 47.1, "entropy_at_298_K_J_per_mol_K": 371, "strongest_harmonic_infrared_bands_[cm⁻¹,km/mol]": [[448, 104], [461, 87], [746, 97], [950, 95], [3881, 109]], "atoms_Å": "Ge 0.000 0.000 0.000; Cl 0.570 -1.865 -0.791; Cl -0.659 1.290 -1.550; Cl 1.643 0.924 0.972; O -1.287 -0.326 1.127; H -1.623 0.471 1.546"}}, {"species": "propene", "name": "propene", "formula": "C3H6", "smiles": "C=CC", "spin": "singlet"}], "run_times": ["search over shapes, conformers and spins, with the learned potential OrbMol-v2, 3 runs (6 to 15 atoms): 18 to 84 s each on 4 vCPUs (AMD EPYC).", "PBE0-D3(BJ) relaxations and vibrations, in the DFT code (15 atoms): 258 s on 8 vCPUs (AMD EPYC).", "single points in four functionals, with PBE0's charges and bond orders, in the DFT code, 2 runs (15 atoms): 97 to 126 s each on 8 vCPUs (AMD EPYC).", "PBE0-D3(BJ) relaxations and vibrations, in the DFT code, 2 runs (6 to 9 atoms): 12 to 241 s each on 4 vCPUs (AMD EPYC).", "single points in four functionals, with PBE0's charges and bond orders, in the DFT code, 2 runs (6 to 9 atoms): 27 to 81 s each on 4 vCPUs (AMD EPYC).", "CCSD(T) in a triple-zeta basis, and MP2 in a quadruple-zeta one, in the DFT code, 2 runs (15 atoms): 323 to 363 s each on 16 vCPUs (AMD EPYC).", "CCSD(T) in a triple-zeta basis, and MP2 in a quadruple-zeta one, in the DFT code, 2 runs (6 to 9 atoms): 7 to 40 s each on 8 vCPUs (AMD EPYC).", "search for the saddle point, with the learned potential OrbMol-v2 (15 atoms): 239 s on 4 vCPUs (AMD EPYC).", "PBE0-D3(BJ) saddle search and vibrations, in the DFT code (15 atoms): 220 s on 8 vCPUs (AMD EPYC)."]}